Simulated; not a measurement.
{"series": "HfCp2Cl* → HfCpCl* + (Cp)* (Cp is cyclopentadienyl, C5H5), on the clean faces of conductors", "what_changes": "the face", "about": "These values are gathered from the members' own records, and the series may have further members that aren't given here. A pair of members is compared in the methods that have both. The methods disagree on it if two put it in opposite orders, each by more than any stated margin, and it's otherwise too close to tell if one is within that margin. Signs are counted likewise. A percentage is null where the mean size is within the margin. Agreement between methods doesn't show that they're right.", "quantities": [{"quantity": "the reaction's energy, in eV", "methods_and_checks": ["Plane-wave PAW DFT. rev-vdW-DF2 made the structures and vibrations, from starts that learned potentials proposed, and r²SCAN+rVV10, optB88-vdW and RPBE are single points on those structures. optB88-vdW is close kin to rev-vdW-DF2, so their agreement shows little, and RPBE has no dispersion, so it binds large fragments too weakly. A star marks what is adsorbed. Each fragment is alone in its cell on a clean face, where a film that grows is crowded and rough. Energies are electronic, with no zero-point energy unless they say so. Against 9 binding energies of H, O and small molecules on Ru, Rh and Ir, derived from measurements, the mean absolute error was 0.33 eV (29% of the mean size) in rev-vdW-DF2, 0.49 (43%) in r²SCAN+rVV10, 0.33 (29%) in optB88-vdW and 0.29 (25%) in RPBE. In rev-vdW-DF2, all of them were too strong. RPBE's error is mostly that of NH₃ and two alkanes, which it binds too weakly or not at all. In rev-vdW-DF2, 7 differences between them of over 0.2 eV (0.61 on average) were 25% off, and 100% had the right sign. So rev-vdW-DF2 missed our pass mark (0.2 eV and 25%, with differences under 50% off and 85% right in sign). Trends between faces are barely tested. No measured case had a halogen, a precursor or a large ligand, or was on Mo or a compound. In all 26 whole reactions that were checked against tabulated enthalpies (of metal halides, carbonyls and RuO₄), all four methods put the way from the gaseous precursor to the film too far uphill, by a mean 1.6 to 1.9 eV a molecule (47% to 57% of the mean size). Their spread doesn't show this error, and how it's shared among the steps is unknown."], "members": [{"member": "HfN(100)", "rev-vdW-DF2": -0.41, "r²SCAN+rVV10": -0.43, "optB88-vdW": -0.46, "RPBE": -0.7}, {"member": "HfSi(210)", "rev-vdW-DF2": -0.48, "r²SCAN+rVV10": -0.42, "optB88-vdW": -0.46, "RPBE": -0.75}], "agreement": {"margin": 0.05, "all methods but RPBE": {"on_each_member's_sign": {"agree": 2, "disagree": 0}, "on_each_pair's_order": {"agree": 0, "disagree": 0, "too_close_to_tell": 1}}, "all methods": {"on_each_member's_sign": {"agree": 2, "disagree": 0}, "on_each_pair's_order": {"agree": 0, "disagree": 0, "too_close_to_tell": 1}}, "r²SCAN+rVV10 against rev-vdW-DF2": {"on_each_member's_sign": {"agree": 2, "disagree": 0}, "on_each_pair's_order": {"agree": 0, "disagree": 0, "too_close_to_tell": 1}, "mean_difference": 0.02, "mean_absolute_difference_as_percent_of_the_mean_size": 9.0, "mean_absolute_difference_in_changes_between_members_as_percent_of_their_mean_size": 114.3}, "optB88-vdW against rev-vdW-DF2": {"on_each_member's_sign": {"agree": 2, "disagree": 0}, "on_each_pair's_order": {"agree": 0, "disagree": 0, "too_close_to_tell": 1}, "mean_difference": -0.015, "mean_absolute_difference_as_percent_of_the_mean_size": 7.9, "mean_absolute_difference_in_changes_between_members_as_percent_of_their_mean_size": 100.0}, "RPBE against rev-vdW-DF2": {"on_each_member's_sign": {"agree": 2, "disagree": 0}, "on_each_pair's_order": {"agree": 0, "disagree": 0, "too_close_to_tell": 1}, "mean_difference": -0.28, "mean_absolute_difference_as_percent_of_the_mean_size": 62.9, "mean_absolute_difference_in_changes_between_members_as_percent_of_their_mean_size": 28.6}}}, {"quantity": "the barrier, as the rise from the reactants to the highest of them, the top and the products, in eV", "methods_and_checks": ["Plane-wave PAW DFT. rev-vdW-DF2 made the structures and vibrations, from starts that learned potentials proposed, and r²SCAN+rVV10, optB88-vdW and RPBE are single points on those structures. optB88-vdW is close kin to rev-vdW-DF2, so their agreement shows little, and RPBE has no dispersion, so it binds large fragments too weakly. A star marks what is adsorbed. Each fragment is alone in its cell on a clean face, where a film that grows is crowded and rough. Energies are electronic, with no zero-point energy unless they say so. Against 15 barriers of small molecules on Ru, Rh, Ir and NiAl, derived from measurements (three are those of functionals that match molecular beams, one of them RPBE), the mean absolute error was 0.41 eV (46% of the mean size) in rev-vdW-DF2, 0.50 (55%) in r²SCAN+rVV10, 0.35 (39%) in optB88-vdW and 0.16 (18%) in RPBE. On average rev-vdW-DF2 put the 7 from the gas 0.56 eV (77%) too low, the 5 splittings on the surface 0.29 eV (31%) too low and the 3 recombinations 0.28 eV (22%) too high. In rev-vdW-DF2, 29 differences between them of over 0.2 eV (0.87 on average) were 58% off, and 86% had the right sign. So rev-vdW-DF2 missed our pass mark (0.2 eV and 25%, with differences under 50% off and 85% right in sign). RPBE met it. Trends between faces are barely tested. No measured case had a halogen, a precursor or a large ligand, or was on Mo or a silicide. In all 26 whole reactions that were checked against tabulated enthalpies (of metal halides, carbonyls and RuO₄), all four methods put the way from the gaseous precursor to the film too far uphill, by a mean 1.6 to 1.9 eV a molecule (47% to 57% of the mean size). Their spread doesn't show this error, and how it's shared among the steps is unknown."], "members": [{"member": "HfN(100)", "rev-vdW-DF2": 0.11, "r²SCAN+rVV10": 0.12, "optB88-vdW": 0.06, "RPBE": 0.0}, {"member": "HfSi(210)", "rev-vdW-DF2": 0.35, "r²SCAN+rVV10": 0.37, "optB88-vdW": 0.32, "RPBE": 0.21}], "agreement": {"margin": 0.05, "all methods but RPBE": {"on_each_member's_sign": {"agree": 2, "disagree": 0}, "on_each_pair's_order": {"agree": 1, "disagree": 0}}, "all methods": {"on_each_member's_sign": {"agree": 1, "disagree": 0, "too_close_to_tell": 1}, "on_each_pair's_order": {"agree": 1, "disagree": 0}}, "r²SCAN+rVV10 against rev-vdW-DF2": {"on_each_member's_sign": {"agree": 2, "disagree": 0}, "on_each_pair's_order": {"agree": 1, "disagree": 0}, "mean_difference": 0.015, "mean_absolute_difference_as_percent_of_the_mean_size": 6.5, "mean_absolute_difference_in_changes_between_members_as_percent_of_their_mean_size": 4.2}, "optB88-vdW against rev-vdW-DF2": {"on_each_member's_sign": {"agree": 2, "disagree": 0}, "on_each_pair's_order": {"agree": 1, "disagree": 0}, "mean_difference": -0.04, "mean_absolute_difference_as_percent_of_the_mean_size": 17.4, "mean_absolute_difference_in_changes_between_members_as_percent_of_their_mean_size": 8.3}, "RPBE against rev-vdW-DF2": {"on_each_member's_sign": {"agree": 1, "disagree": 0, "too_close_to_tell": 1}, "on_each_pair's_order": {"agree": 1, "disagree": 0}, "mean_difference": -0.125, "mean_absolute_difference_as_percent_of_the_mean_size": 54.3, "mean_absolute_difference_in_changes_between_members_as_percent_of_their_mean_size": 12.5}}}]}